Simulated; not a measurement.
{"formula": "NiCoV4O12", "space_group": "P1", "property": "dielectric response", "method": {"name": "r²SCAN+U (U = 2.4 eV on Ni, 2.3 eV on Co and 1 eV on V) finite displacements for the vibrations and the Born charges, by forces and Berry phases, and HSE06 perturbation theory for the electronic permittivity, at 0 K, in its magnetic order", "program": "dft", "known_error": "In our tests of this method on magnetic insulators in which HSE06 gave a value, most of them with a U, the electronic permittivity was typically 5% from the measured one (12 crystals, whose mean errors reached 10%), and the static one typically 7% (15, many measured at room temperature, whose mean errors reached 21%)."}, "notes": ["Perturbation theory here doesn't take r²SCAN with spin, so the electronic permittivity is HSE06's, on the same structure.", "The indices and the reflectance, at normal incidence, hold well below the gap and above the vibrations, and the polarisability is by Clausius and Mossotti's relation. A single permittivity is a mean over directions, and the single index and the reflectance follow from the mean electronic permittivity. The principal indices are listed lowest first, and the birefringence is their spread.", "Tensors have x along a and y in the plane of a and b, and a Born tensor is that of the atom at its site's listed position, with a row for each direction of the field. An element's sites are numbered in the structure's order.", "The listed frequencies are harmonic, at Γ and transverse, with each degenerate set given once. Stability away from Γ wasn't calculated.", "The static permittivity is for a cell that keeps its shape, so it leaves out any part from a piezoelectric strain.", "The remaining notes are on the crystal's structure and ground state.", "In our tests on oxides, the gap in r²SCAN with a U missed measured ones by 0.5 eV on average, and was about as often too wide as too narrow.", "r²SCAN+U can choose the wrong magnetic order, or give one to a crystal that really has none.", "With a U, an order of the d orbitals can distort a crystal far more than it really does."], "caution": "The crystal's structure or ground state is in some doubt; see the notes after the results.", "values": {"static_permittivity": 8.7, "electronic_permittivity": 4.09, "ionic_permittivity": 4.6, "refractive_index": 2.02, "principal_refractive_indices": [1.987, 2.013, 2.069], "birefringence": 0.082, "reflectance_below_the_gap": 0.115, "electronic_polarisability_Å3_per_formula_unit": 28.9, "static_permittivity_tensor": [[11.2, -0.66, -0.31], [-0.66, 7.63, -0.14], [-0.31, -0.14, 7.24]], "electronic_permittivity_tensor": [[4.28, 0, 0], [0, 4.0, -0.05], [0, -0.05, 4.0]], "born_charges_e": [{"site": "Ni", "mean": 2.58, "tensor": [[2.13, 0.03, 0.02], [-0.03, 2.81, 0.18], [-0.05, 0.2, 2.81]]}, {"site": "Co", "mean": 2.65, "tensor": [[2.18, -0.01, 0.04], [-0.1, 2.94, 0.14], [-0.02, 0.13, 2.85]]}, {"site": "V1", "mean": 4.48, "tensor": [[5.74, -0.01, -0.12], [-0.12, 3.48, 0.16], [0.15, -0.6, 4.21]]}, {"site": "V2", "mean": 4.5, "tensor": [[5.74, 0.01, -0.12], [-0.14, 3.48, 0.12], [0.1, -0.62, 4.26]]}, {"site": "V3", "mean": 4.5, "tensor": [[5.73, -0.14, 0], [0.08, 4.27, -0.62], [-0.14, 0.09, 3.49]]}, {"site": "V4", "mean": 4.49, "tensor": [[5.75, -0.14, 0.02], [0.12, 4.21, -0.62], [-0.14, 0.14, 3.51]]}, {"site": "O1", "mean": -1.67, "tensor": [[-0.88, 0.02, -0.14], [0.08, -0.94, 0.51], [-0.36, 1.11, -3.19]]}, {"site": "O2", "mean": -1.74, "tensor": [[-1.15, -0.04, 0.12], [-0.17, -2.43, -0.95], [0.43, -1.07, -1.64]]}, {"site": "O3", "mean": -2.38, "tensor": [[-4.8, 1.72, -1.61], [1.21, -1.17, 0.34], [-1.16, 0.31, -1.17]]}, {"site": "O4", "mean": -2.36, "tensor": [[-4.74, 1.68, -1.64], [1.2, -1.17, 0.33], [-1.16, 0.28, -1.18]]}, {"site": "O5", "mean": -1.74, "tensor": [[-1.17, 0.02, 0.13], [-0.11, -2.45, -0.97], [0.42, -1.04, -1.6]]}, {"site": "O6", "mean": -1.69, "tensor": [[-0.89, 0.02, -0.16], [0.11, -1.01, 0.59], [-0.34, 1.14, -3.17]]}, {"site": "O7", "mean": -1.69, "tensor": [[-0.88, -0.13, 0.02], [-0.37, -3.16, 1.21], [0.08, 0.67, -1.03]]}, {"site": "O8", "mean": -1.76, "tensor": [[-1.16, 0.13, -0.01], [0.42, -1.71, -1.09], [-0.15, -1.02, -2.42]]}, {"site": "O9", "mean": -2.37, "tensor": [[-4.76, -1.58, 1.74], [-1.13, -1.18, 0.27], [1.23, 0.34, -1.18]]}, {"site": "O10", "mean": -2.38, "tensor": [[-4.8, -1.54, 1.77], [-1.12, -1.15, 0.3], [1.22, 0.34, -1.18]]}, {"site": "O11", "mean": -1.74, "tensor": [[-1.15, 0.1, -0.07], [0.43, -1.68, -1.1], [-0.22, -0.97, -2.37]]}, {"site": "O12", "mean": -1.67, "tensor": [[-0.87, -0.15, 0.02], [-0.36, -3.13, 1.2], [0.1, 0.61, -1.01]]}], "infrared_active_frequencies_cm-1": [80, 83, 91, 118, 125, 139, 144, 157, 166, 174, 179, 197, 198, 215, 217, 230, 240, 244, 268, 272, 278, 284, 288, 289, 291, 311, 327, 337, 341, 356, 361, 374, 384, 386, 414, 500, 546, 598, 599, 669, 677, 783, 811, 829, 874, 907, 914, 949, 951, 960, 969], "permittivity_that_each_adds": [0.09, 0.11, 0.01, 0.32, 0.0, 0.02, 0.0, 0.05, 0.15, 0.12, 0.03, 0.0, 0.0, 0.06, 0.13, 0.0, 0.01, 0.01, 0.02, 0.17, 0.18, 0.21, 0.02, 0.02, 0.01, 0.02, 0.35, 0.02, 0.0, 0.0, 0.0, 0.0, 0.0, 0.0, 0.15, 0.03, 0.0, 0.0, 0.0, 1.44, 0.04, 0.08, 0.0, 0.37, 0.0, 0.27, 0.0, 0.01, 0.04, 0.01, 0.03], "other_optical_frequencies_cm-1": [], "highest_polar_longitudinal_frequency_cm-1": 1039}, "structure": {"cell": {"a": 5.764, "b": 6.669, "c": 6.68, "alpha": 83.71, "beta": 74.64, "gamma": 74.41}, "sites": [["Ni", "1a", 0, 0, 0], ["Co", "1a", 0.4986, 0.1683, 0.8318], ["V", "1a", 0.008, 0.8795, 0.5273], ["V", "1a", 0.4943, 0.2857, 0.3044], ["V", "1a", 0.5063, 0.6967, 0.711], ["V", "1a", 0.9907, 0.4718, 0.1236], ["O", "1a", 0.0267, 0.9965, 0.2958], ["O", "1a", 0.1058, 0.2803, 0.9519], ["O", "1a", 0.1952, 0.4321, 0.2882], ["O", "1a", 0.3054, 0.7298, 0.5448], ["O", "1a", 0.384, 0.8893, 0.8814], ["O", "1a", 0.4777, 0.165, 0.5341], ["O", "1a", 0.5271, 0.4655, 0.8295], ["O", "1a", 0.6135, 0.1167, 0.1107], ["O", "1a", 0.6935, 0.4533, 0.2707], ["O", "1a", 0.8043, 0.7149, 0.5659], ["O", "1a", 0.8948, 0.0501, 0.7195], ["O", "1a", 0.9716, 0.7039, 0.0074]], "relaxed_in": "r²SCAN+U (U = 2.4 eV on Ni, 2.3 eV on Co and 1 eV on V)", "starting_structure": "a calculated one from the Materials Project"}, "ground_state": {"method": "r²SCAN+U", "program": "dft", "energy_above_hull_meV_per_atom": 0, "magnetic_order": "ferromagnetic", "kind_of_order_is_decided_in_this_method": false}, "notes_on_the_results": {"notes": ["Of the 4.60 that the ions add to the mean permittivity, 1.44 comes from the vibration at 669 cm⁻¹ (kinetic energy 80% O and 20% V) and 0.37 from that at 829 cm⁻¹ (69% O and 31% V). The lowest vibration that adds 0.1 or more is at 83 cm⁻¹ (68% O and 28% V), and adds 0.11. The polar vibrations' mean frequency, weighted by what each adds and taken over inverse squares, is 246 cm⁻¹. That leaves out those under 83 cm⁻¹, which together add only 0.09.", "The lowest optical vibration's kinetic energy is 72% O and 21% V, and the highest one's 77% O and 23% V.", "For comparison, the crystal was relaxed again and calculated wholly in PBEsol, with a U of 3.32 eV on Co, 6.2 eV on Ni and 2.4 eV on V. Its volume there is 0.1% larger. Its gap on the k-mesh is then 2.20 eV. That gives a mean electronic permittivity of 4.71 and a static one of 9.53, with the lowest vibration at 74 cm⁻¹. That relaxation, and any run in PBEsol with phonons or Berry phases, count in this record's times, but not in its values.", "The remaining notes are on the crystal's structure and ground state.", "The crystal's structure is within 0.1 Å of space group C2.", "The crystal's relaxation began in space group C2 with 18 atoms in the primitive cell, and didn't keep that symmetry.", "The magnetic order is undecided, since the lowest states are too close to rank with confidence.", "The gap depends on the order: in r²SCAN+U and on the same k-points, another state, with opposed spins and no net moment, has a gap that is 0.08 eV wider."]}, "run_times": {"this_property": ["r²SCAN+U finite-difference Γ-point phonons with their ground state (18 atoms, 72 k-points, spin-polarised): 20 min on 16 vCPUs (AMD EPYC).", "r²SCAN+U single point with Berry-phase polarisation, 109 runs (18 atoms, 5×5×5 k-mesh, spin-polarised): 75 s to 11 min each on 4 vCPUs, summing to 4.8 h.", "HSE06 single point (18 atoms, 3×3×3 k-mesh, spin-polarised): 5.1 min on 16 vCPUs (AMD EPYC).", "HSE06 DFPT permittivity and Born charges with their ground state (18 atoms, 3×3×3 k-mesh, further k-points of its own for the field's response, spin-polarised): 5.2 min on 32 vCPUs (AMD EPYC).", "PBEsol+U single point, 4 runs (18 atoms, 36 k-points, spin-polarised): from 15 s (light settings) to 63 s on 4 vCPUs, summing to 2.0 min.", "PBEsol+U search for the lowest filling of the orbitals, 2 runs (18 atoms, 12 k-points, spin-polarised, light settings): 19 s to 2.0 min each on 4 vCPUs.", "PBEsol+U relaxation (18 atoms, 36 k-points, spin-polarised, 7 steps): 1.7 min on 4 vCPUs (Intel Xeon 6975P-C).", "PBEsol+U relaxation (18 atoms, 175 k-points, spin-polarised, 2 steps): 47 s on 16 vCPUs (AMD EPYC).", "PBEsol+U single point with band energies, 2 runs (18 atoms, 175 k-points, spin-polarised): 29 s (bands at 37 k-points) and 50 s (bands at 157 k-points) on 16 vCPUs (AMD EPYC).", "PBEsol+U single point with band energies (18 atoms, 175 k-points, bands at 15 k-points, spin-polarised): 2.4 min on 4 vCPUs (Intel Xeon 6975P-C).", "PBEsol+U DFPT Γ-point phonons, permittivity and Born charges with their ground state (18 atoms, 72 k-points, 288-point k-mesh for the field's response in a reduced basis, spin-polarised): 85 min on 16 vCPUs (Intel Xeon Platinum 8488C).", "Together these used 52 vCPU-hours."]}}